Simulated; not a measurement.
{"formula": "Sb16Se21S3", "space_group": "P-1", "property": "Seebeck coefficient against doping and temperature", "of": {"carriers": "holes"}, "method": {"name": "Boltzmann equation at a constant relaxation time, on r²SCAN's bands with spin–orbit coupling and without rVV10", "program": "The DFT code and BoltzTraP2 26.3.1", "known_error": "In our only tests with gaps over 1 eV in r²SCAN, on three oxides and TiCoSb, whose gaps reach 2.2 eV, it fell short of all 14 measured coefficients, typically by a third."}, "notes": ["BoltzTraP2 interpolated the bands from 342 k-points that symmetry leaves distinct, and misses further points near the edges by about 4 meV.", "Each mass is that of one parabolic band with as many holes and the same conductivity or Seebeck coefficient. Those are of the holes alone, and count the undoped crystal's own among them.", "The values without an axis are for grains of all orientations side by side. In so low a symmetry the axes are the conductivity's principal ones, which are found anew at each doping and temperature.", "While one sign of carrier conducts, the coefficient depends on how the relaxation time changes with energy, and not on its length. The second set of values has scattering in proportion to the density of states, which in doped crystals missed measurements by more, nearly always falling short, and sometimes had the wrong sign.", "The highest power factor is sought among the dopings of 10¹⁷ to 10²¹ per cm³ that give the coefficient the carriers' own sign, and leave the Fermi level within 0.5 eV of the gap.", "Doping only moves the Fermi level in the static crystal's bands, which is crude at 10²¹ per cm³. Phonon drag and polarons are left out, and whether the crystal can be so doped or so heated isn't calculated.", "The remaining notes are on the crystal's structure and ground state.", "Without spin–orbit coupling, a narrow gap in r²SCAN+rVV10 of a compound of Sb, Te, Hg or Tl can be too wide as well as too narrow."], "caution": "Some of these results are doubtful; see the notes after them.", "values": {"net_doping_per_cm3": [1e+18, 1e+19, 1e+20, 1e+21], "seebeck_coefficient_microvolt_per_K": {"300 K": [590, 392, 194, 8], "600 K": [644, 446, 248, 61], "900 K": [400, 486, 292, 107]}, "seebeck_coefficient_with_scattering_by_density_of_states_microvolt_per_K": {"300 K": [555, 357, 165, -38], "600 K": [611, 413, 214, 10], "900 K": [149, 442, 252, 53]}, "seebeck_coefficient_by_axis_microvolt_per_K": {"best conducting": {"300 K": [592, 394, 195, 9], "600 K": [644, 445, 246, 57], "900 K": [231, 486, 289, 102]}, "second": {"300 K": [601, 402, 203, 8], "600 K": [651, 452, 254, 67], "900 K": [547, 488, 299, 116]}, "third": {"300 K": [556, 359, 167, 6], "600 K": [627, 429, 233, 58], "900 K": [529, 477, 282, 102]}}, "conductivity_over_relaxation_time_1e18_per_ohm_m_s": {"300 K": [0.023, 0.23, 2.2, 12], "600 K": [0.017, 0.17, 1.6, 9.4], "900 K": [0.015, 0.12, 1.1, 7.5]}, "conductivity_over_relaxation_time_by_axis_1e18_per_ohm_m_s": {"best conducting": {"300 K": [0.035, 0.35, 3.5, 18], "600 K": [0.026, 0.26, 2.5, 14], "900 K": [0.021, 0.18, 1.7, 11]}, "second": {"300 K": [0.024, 0.24, 2.4, 14], "600 K": [0.019, 0.19, 1.8, 11], "900 K": [0.02, 0.13, 1.3, 9.0]}, "third": {"300 K": [0.0094, 0.093, 0.82, 3.3], "600 K": [0.0057, 0.057, 0.52, 2.8], "900 K": [0.0043, 0.037, 0.35, 2.2]}}, "undoped_seebeck_coefficient_microvolt_per_K": {"600 K": -542, "900 K": -412}, "undoped_seebeck_coefficient_with_scattering_by_density_of_states_microvolt_per_K": {"600 K": -775, "900 K": -539}, "undoped_seebeck_coefficient_by_axis_microvolt_per_K": {"best conducting": {"600 K": -790, "900 K": -561}, "second": {"600 K": 66, "900 K": -10}, "third": {"600 K": -80, "900 K": -182}}, "undoped_conductivity_over_relaxation_time_1e18_per_ohm_m_s": {"600 K": 0.00026, "900 K": 0.014}, "undoped_conductivity_over_relaxation_time_by_axis_1e18_per_ohm_m_s": {"best conducting": {"600 K": 0.00055, "900 K": 0.03}, "second": {"600 K": 0.00019, "900 K": 0.0097}, "third": {"600 K": 4.7e-05, "900 K": 0.0025}}, "undoped_carriers_of_each_sign_per_cm3": {"600 K": 3700000000000000.0, "900 K": 2.6e+17}, "fermi_level_below_the_valence_band_top_eV": {"300 K": [-0.12, -0.06, 0.01, 0.15], "600 K": [-0.29, -0.17, -0.05, 0.12], "900 K": [-0.48, -0.31, -0.13, 0.09]}, "conductivity_mass_in_electron_masses": {"300 K": [1.2, 1.2, 1.3, 2.4], "600 K": [1.7, 1.7, 1.8, 3.0], "900 K": [2.4, 2.5, 2.6, 3.8]}, "seebeck_mass_in_electron_masses": {"300 K": [2.1, 2.1, 2.0, 0.27], "600 K": [1.6, 1.6, 1.5, 1.0], "900 K": [1.5, 1.5, 1.5, 1.3]}, "highest_power_factor_over_relaxation_time_1e10_W_per_m_K2_s": {"300 K": 8.6, "600 K": 11, "900 K": 12}, "doping_at_that_power_factor_per_cm3": {"300 K": 1e+20, "600 K": 2e+20, "900 K": 3e+20}, "seebeck_coefficient_at_that_power_factor_microvolt_per_K": {"300 K": 175, "600 K": 192, "900 K": 192}, "gap_of_these_bands_eV": 1.1}, "structure": {"cell": {"a": 14.046, "b": 14.048, "c": 14.379, "alpha": 108.29, "beta": 108.12, "gamma": 111.15}, "sites": [["Sb", "2i", 0.0374, 0.3669, 0.0291], ["Sb", "2i", 0.1047, 0.6399, 0.361], ["Sb", "2i", 0.1174, 0.1548, 0.1432], ["Sb", "2i", 0.1166, 0.2883, 0.5305], ["Sb", "2i", 0.1318, 0.0984, 0.8561], ["Sb", "2i", 0.1358, 0.9582, 0.4696], ["Sb", "2i", 0.155, 0.6147, 0.6472], ["Sb", "2i", 0.2123, 0.8844, 0.9696], ["Sb", "2i", 0.2896, 0.6173, 0.032], ["Sb", "2i", 0.3429, 0.8817, 0.358], ["Sb", "2i", 0.3628, 0.3984, 0.1414], ["Sb", "2i", 0.3682, 0.5397, 0.5307], ["Sb", "2i", 0.3833, 0.2131, 0.4689], ["Sb", "2i", 0.3842, 0.3445, 0.8531], ["Sb", "2i", 0.4035, 0.8698, 0.6456], ["Sb", "2i", 0.4604, 0.133, 0.97], ["Se", "2i", 0.0305, 0.9, 0.054], ["Se", "2i", 0.053, 0.8621, 0.7908], ["Se", "2i", 0.0972, 0.1549, 0.6286], ["Se", "2i", 0.0987, 0.6536, 0.8735], ["Se", "2i", 0.1016, 0.4743, 0.447], ["Se", "2i", 0.1381, 0.4453, 0.7101], ["Se", "2i", 0.148, 0.7811, 0.5556], ["Se", "2i", 0.1538, 0.0962, 0.3726], ["Se", "2i", 0.1534, 0.6006, 0.1298], ["Se", "2i", 0.1952, 0.3899, 0.2097], ["Se", "2i", 0.2206, 0.3514, 0.9453], ["Se", "2i", 0.3025, 0.1098, 0.7896], ["Se", "2i", 0.3459, 0.8998, 0.871], ["Se", "2i", 0.3509, 0.4056, 0.6268], ["Se", "2i", 0.3623, 0.0532, 0.2909], ["Se", "2i", 0.3904, 0.6977, 0.7104], ["Se", "2i", 0.3989, 0.3458, 0.369], ["Se", "2i", 0.4028, 0.0328, 0.5559], ["Se", "2i", 0.4059, 0.8506, 0.1272], ["Se", "2i", 0.4451, 0.638, 0.2116], ["Se", "2i", 0.4721, 0.6016, 0.9486], ["S", "2i", 0.1203, 0.8086, 0.3025], ["S", "2i", 0.2683, 0.1525, 0.0448], ["S", "2i", 0.3462, 0.7323, 0.4548]], "relaxed_in": "r²SCAN+rVV10", "starting_structure": "an ordered model of a disordered alloy, made by putting other elements into a structure from the Materials Project or the Crystallography Open Database and relaxing it with the learned potential PET-OMat"}, "ground_state": {"method": "r²SCAN+rVV10", "program": "dft", "energy_above_hull_meV_per_atom": 2, "magnetic_order": "none"}, "notes_on_the_results": {"notes": ["The undoped crystal's own electrons and holes change the coefficient by 10 μV/K or more up to 10¹⁸ per cm³ at 900 K, and the second set's often at heavier doping and lower temperature too. Those values hang on the gap, and on giving electrons and holes the same relaxation time. r²SCAN usually makes a gap too narrow.", "The bands have a gap of 1.10 eV, against a gap of 1.19 eV without spin–orbit coupling.", "Within 0.3 eV of their top, the valence bands have maxima at the zone-boundary point k = (0, 0, 0.5) (one valley), at the zone-boundary point k = (0, 0, 0.5) (one valley, 0.04 eV lower), at a point near k = (0.03, 0.08, −0.17) (one valley, 0.17 eV lower) and at a point near k = (0.14, 0.11, 0.31) (2 valleys, shared by 2 bands, 0.24 eV lower). Here k is in the reciprocal axes of the conventional cell. Valleys with a barrier of under 15 meV between them count as one.", "The undoped values hang on the gap, and the coefficient above all on the assumption that electrons and holes have the same relaxation time. At 600 K they hold only for a perfect crystal, since a real one's defects can outnumber so few carriers. At 600 K the coefficient can be tens of μV/K off, since the sums count no state over 18 kT from the Fermi level. At 300 K the gap is too wide for the sums to give them."]}, "run_times": {"this_property": ["r²SCAN single point, 2 runs (80 atoms): 41 s (8 k-points) and 96 s (3×3×3 k-mesh) on 16 vCPUs (AMD EPYC).", "r²SCAN single point with band energies, 2 runs (80 atoms, 8 k-points): 8 s (bands at 45 k-points) and 10 s (bands at 72 k-points) on one H100 GPU.", "r²SCAN single point with band energies (80 atoms, 8 k-points, bands at 59 k-points): 3.8 min on 16 vCPUs (AMD EPYC).", "r²SCAN+SOC single point with band energies, 6 runs (80 atoms, 8 k-points): from 7.5 min (bands at 14 k-points) to 13 min (bands at 32 k-points) on 16 vCPUs, summing to 61 min.", "r²SCAN+SOC single point with band energies, 6 runs (80 atoms, 8 k-points): from 20 s to 21 s (both of those: bands at 32 k-points) on one H100 GPU, summing to 2.0 min.", "BoltzTraP2, band interpolation and Boltzmann transport (80 atoms, 58 bands, 342 irreducible k-points): 5 s on 4 vCPUs (AMD EPYC).", "BoltzTraP2, band interpolation and search for valleys (80 atoms, 58 bands, 342 irreducible k-points): 3 s on 4 vCPUs (Intel Xeon).", "Together these used 18 vCPU-hours and 2.3 min of an H100."]}}